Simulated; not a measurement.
{"formula": "NH4PO2F2", "space_group": "Pnma", "property": "spin–orbit splittings at the band edges", "method": {"name": "r²SCAN with spin–orbit coupling", "program": "dft", "known_error": "In our tests on 11 semiconductors with no atom heavier than tellurium, r²SCAN's split-off energies were typically 5% under the measured ones (in Carrier and Wei, arXiv:cond-mat/0403409), while its gaps are usually too narrow, and its spin splittings have had only one test against measurement (Sakano et al., arXiv:1205.3005)."}, "notes": ["The bands, and so the gap, were made self-consistent with spin–orbit coupling, with no atom moved.", "The crystal has an inversion, which with time reversal keeps every level twofold, so no band's spins are split.", "Coordinates of k are in the reciprocal axes of the conventional cell.", "The remaining notes are on the crystal's structure and ground state.", "In a crystal of molecules, the gap in r²SCAN+rVV10 was typically 35 to 45% narrower than by G₀W₀ in our tests."], "structure": {"cell": {"a": 7.666, "b": 6.474, "c": 7.73}, "sites": [["N", "4c", 0.1152, 0.25, 0.1404], ["H", "4c", 0.1384, 0.25, 0.0103], ["H", "4c", 0.2311, 0.25, 0.2046], ["H", "8d", 0.0431, 0.1205, 0.1734], ["P", "4c", 0.1228, 0.25, 0.6718], ["O", "8d", 0.1219, 0.052, 0.7673], ["F", "4c", 0.2807, 0.25, 0.5434], ["F", "4c", 0.4734, 0.25, 0.9661]], "relaxed_in": "r²SCAN+rVV10", "starting_structure": "a measured one from the Crystallography Open Database"}, "values": {"r²SCAN_gap_without_the_coupling_eV": 6.18, "r²SCAN_gap_with_the_coupling_eV": 6.18, "valence_top_at": "zone-boundary point k = (0.5, 0, 0.5)", "conduction_bottom_at": "Γ", "valence_spin_splitting_meV": 0, "valence_spin_splitting_coefficient_α_eV_Å": 0, "conduction_spin_splitting_meV": 0, "conduction_spin_splitting_coefficient_α_eV_Å": 0}, "ground_state": {"method": "r²SCAN+rVV10", "program": "dft", "energy_above_hull_meV_per_atom": 0, "magnetic_order": "none"}, "notes_on_the_results": {"notes": ["Without the coupling, neither edge is a threefold level that lies clear of the other bands, so no split-off energy is given.", "The remaining notes are on the crystal's structure and ground state.", "Its volume ends 7% smaller than in the measured structure from which it began. The calculation leaves out thermal and zero-point expansion."]}, "run_times": {"this_property": ["r²SCAN single point (40 atoms, 36 k-points): 16 s on 4 vCPUs (AMD EPYC).", "r²SCAN single point (40 atoms, 96 k-points): 7 s on 16 vCPUs (AMD EPYC).", "r²SCAN single point with band energies, 2 runs (40 atoms, 36 k-points): 7 s (bands at 8 k-points) and 10 s (bands at 35 k-points) on 16 vCPUs (AMD EPYC).", "r²SCAN+SOC single point with band energies (40 atoms, 36 k-points, with a search for the band edges over many further k-points): 19 s on 16 vCPUs (AMD EPYC).", "Together these used 13 vCPU-minutes."]}}